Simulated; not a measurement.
{"material": "β-AlIn₀.₂₅Ga₀.₇₅O₃/β-Al₀.₂₅Ga₁.₇₅O₃ on β-Al₁.₂₅Ga₀.₇₅O₃(−201)", "family": "junctions of β-Ga₂O₃'s alloys", "design": {"substrate": "beta-Al1.25Ga0.75O3", "face": "-201", "first": "beta-AlIn0.25Ga0.75O3", "second": "beta-Al0.25Ga1.75O3"}, "junction": "β-AlIn₀.₂₅Ga₀.₇₅O₃/β-Al₀.₂₅Ga₁.₇₅O₃ on β-Al₁.₂₅Ga₀.₇₅O₃(−201)", "structure": "β-gallia", "substrate": "β-Al₁.₂₅Ga₀.₇₅O₃", "face": "(−201)", "method": {"program": "dft", "version": "0.2.0 for most permittivities and relaxations of superlattices", "settings": "PAW at 520 eV. Each layer is relaxed in r²SCAN as a strained bulk crystal. Its band edges are those of a dielectric-dependent hybrid, which is PBE0 with its share of exact exchange set once to the inverse of the layer's electronic permittivity in r²SCAN. r²SCAN adds the shifts from a finer k-mesh and from spin–orbit coupling. The potentials at the atoms of an r²SCAN superlattice line up the two layers, whose middles are held while the interfaces relax, and the barriers are the mean of its two interfaces'."}, "check_against_measurements": {"summary": "The barrier for electrons was compared with 10 measured junctions of β-(Al,Ga)₂O₃ on β-Ga₂O₃ (Bhuiyan et al., 2020, 2021 and 2023; Wakabayashi et al., 2018), each a valence offset from photoemission plus measured gaps, with up to 52% Al, which was rounded to eighths. Its mean error was 0.07 eV in a value and 0.12 eV in a change between two junctions, but nine of the ten come from one laboratory and are uncertain by 0.15 to 0.2 eV, and four are on (100), which isn't offered here since its calculated value depends by up to 0.2 eV on where the alloy's cell is cut. The barrier for holes, on which the type of alignment rests, failed its check, and the face's effect, alloys with In or more Al, other substrates and the gaps are unchecked.", "properties": {"barrier for electrons": {"bar": "met", "least_change_taken_as_resolved": "0.2 eV"}}, "failed": {"barrier for holes": "an error in a change of 0.133 eV, against a bar of 0.06 and 0.125 for predicting no change"}}, "warnings": "An alloy is one small ordered cell, the interfaces are undoped, and the atoms don't vibrate. Whether a layer could be grown, or would relax its strain, separate or take another structure, is untested.", "definitions": "The barrier for electrons is the second layer's conduction edge less the first's, and that for holes is the first's valence edge less the second's. Of the four methods, the last is the result, and the only one that the check against measurements speaks of. The substrate only sets the lattice in the plane. Strain is positive under tension, against a lattice that in an alloy is interpolated linearly between calculated ones.", "barriers_from_the_first_layer_into_the_second_eV": {"r²SCAN": {"electrons": -0.36, "holes": 0.167}, "HSE06": {"electrons": -0.304, "holes": 0.155}, "dielectric-dependent hybrid": {"electrons": -0.374, "holes": 0.019}, "that hybrid with spin–orbit coupling": {"electrons": -0.374, "holes": 0.019}}, "calculated_alignment": "between straddling and staggered, as one barrier is under 0.1 eV", "layers": [{"material": "β-AlIn₀.₂₅Ga₀.₇₅O₃", "is_an_ordered_model_of_an_alloy": true, "strains_along_the_cell_vectors_in_the_plane_percent": [-2.23, -2.09], "principal_strains_in_the_plane_percent": [-2.23, -2.09], "strain_along_the_growth_percent": 1.81, "mean_bonds_A": {"In–O": 2.117, "Al–O": 1.931, "Al–O in tetrahedra": 1.785, "Ga–O in tetrahedra": 1.831}, "electronic_permittivity_r2scan": 3.4, "share_of_exact_exchange": 0.295, "orbitals_of_the_edges_r2scan": {"valence": {"O 2p": 0.98, "Al 3p": 0.006}, "conduction": {"O 2s": 0.285, "O 2p": 0.1, "In 5s": 0.166, "In 5p": 0.006, "Al 3s": 0.125, "Al 3p": 0.008, "Ga 4s": 0.292, "Ga 4p": 0.016}}, "gap_eV": {"r²SCAN": 3.539, "HSE06": 4.653, "dielectric-dependent hybrid": 5.856, "that hybrid with spin–orbit coupling": 5.856}, "structure_before_relaxing_A": {"symbols": ["O", "O", "O", "O", "O", "O", "O", "O", "O", "O", "O", "O", "In", "Al", "Al", "Al", "Al", "Ga", "Ga", "Ga"], "cell": [[14.392992, 0.0, 0.0], [0.0, 2.958, 0.0], [3.451123, 0.0, 4.714774]], "positions": [[3.238881, 0.0, 1.023106], [10.435378, 1.479, 1.023106], [12.777396, 0.0, 1.03725], [5.5809, 1.479, 1.03725], [8.053472, 0.0, 1.249415], [15.249968, 1.479, 1.249415], [9.790644, 0.0, 3.465359], [2.594148, 1.479, 3.465359], [5.06672, 0.0, 3.677524], [12.263216, 1.479, 3.677524], [14.605234, 0.0, 3.691668], [7.408738, 1.479, 3.691668], [4.914324, 0.0, 0.028289], [12.11082, 1.479, 0.028289], [12.929792, 0.0, 4.686486], [5.733295, 1.479, 4.686486], [14.426306, 0.0, 1.815188], [7.229809, 1.479, 1.815188], [3.41781, 0.0, 2.899586], [10.614306, 1.479, 2.899586]]}, "structure_after_relaxing_A": {"symbols": ["O", "O", "O", "O", "O", "O", "O", "O", "O", "O", "O", "O", "In", "Al", "Al", "Al", "Al", "Ga", "Ga", "Ga"], "cell": [[14.392992, 0.0, 0.0], [0.0, 2.958, 0.0], [3.392719, 0.0, 4.737698]], "positions": [[3.03499, 0.0, 1.071099], [10.476621, 1.479, 0.910195], [12.751127, 0.0, 1.013303], [5.592575, 1.479, 1.301147], [8.152633, 0.0, 1.171421], [15.110381, 1.479, 1.308248], [9.898829, 0.0, 3.341968], [2.482331, 1.479, 3.520238], [4.906467, 0.0, 3.855452], [12.336676, 1.479, 3.694391], [14.577152, 0.0, 3.671404], [7.210956, 1.479, 3.692923], [4.950951, 0.0, 0.009421], [12.120867, 1.479, -0.033794], [12.956626, 0.0, 4.677464], [5.518319, 1.479, 4.806547], [14.32942, 0.0, 1.8602], [7.311977, 1.479, 1.852019], [3.349672, 0.0, 2.909511], [10.788542, 1.479, 2.743823]]}}, {"material": "β-Al₀.₂₅Ga₁.₇₅O₃", "is_an_ordered_model_of_an_alloy": true, "strains_along_the_cell_vectors_in_the_plane_percent": [-1.87, -2.15], "principal_strains_in_the_plane_percent": [-2.15, -1.87], "strain_along_the_growth_percent": 1.5, "mean_bonds_A": {"Al–O": 1.924, "Ga–O": 1.976, "Ga–O in tetrahedra": 1.834}, "electronic_permittivity_r2scan": 3.64, "share_of_exact_exchange": 0.275, "orbitals_of_the_edges_r2scan": {"valence": {"O 2p": 0.986, "Ga 3d": 0.007}, "conduction": {"O 2s": 0.318, "O 2p": 0.027, "Al 3s": 0.037, "Ga 4s": 0.597, "Ga 4p": 0.019}}, "gap_eV": {"r²SCAN": 3.346, "HSE06": 4.504, "dielectric-dependent hybrid": 5.501, "that hybrid with spin–orbit coupling": 5.501}, "structure_before_relaxing_A": {"symbols": ["O", "O", "O", "O", "O", "O", "O", "O", "O", "O", "O", "O", "Al", "Ga", "Ga", "Ga", "Ga", "Ga", "Ga", "Ga"], "cell": [[14.392992, 0.0, 0.0], [0.0, 2.958, 0.0], [3.454316, 0.0, 4.728614]], "positions": [[3.239574, 0.0, 1.026109], [10.43607, 1.479, 1.026109], [12.778098, 0.0, 1.040295], [5.581602, 1.479, 1.040295], [8.054318, 0.0, 1.253083], [15.250814, 1.479, 1.253083], [9.79299, 0.0, 3.475531], [2.596494, 1.479, 3.475531], [5.06921, 0.0, 3.688319], [12.265706, 1.479, 3.688319], [14.607734, 0.0, 3.702505], [7.411238, 1.479, 3.702505], [4.914343, 0.0, 0.028372], [12.110839, 1.479, 0.028372], [12.932965, 0.0, 4.700242], [5.736469, 1.479, 4.700242], [14.427535, 0.0, 1.820516], [7.231038, 1.479, 1.820516], [3.419774, 0.0, 2.908098], [10.61627, 1.479, 2.908098]]}, "structure_after_relaxing_A": {"symbols": ["O", "O", "O", "O", "O", "O", "O", "O", "O", "O", "O", "O", "Al", "Ga", "Ga", "Ga", "Ga", "Ga", "Ga", "Ga"], "cell": [[14.392992, 0.0, 0.0], [0.0, 2.958, 0.0], [3.364819, 0.0, 4.741431]], "positions": [[3.269318, -0.0, 0.995952], [10.395111, 1.479, 1.037921], [12.755559, 0.0, 1.067124], [5.532957, 1.479, 0.994476], [8.005667, -0.0, 1.274871], [15.250067, 1.479, 1.247592], [9.681701, -0.0, 3.533268], [2.547719, 1.479, 3.479618], [5.050258, -0.0, 3.645317], [12.185762, 1.479, 3.67963], [14.544417, 0.0, 3.726295], [7.391378, 1.479, 3.737747], [4.924055, -0.0, 0.001309], [12.128753, 1.479, 0.015967], [12.801198, 0.0, 4.745589], [5.658584, 1.479, 4.724321], [14.38464, 0.0, 1.878626], [7.128506, 1.479, 1.886057], [3.406448, -0.0, 2.849085], [10.53601, 1.479, 2.893549]]}}], "superlattice": {"thicknesses_A": {"β-Al₀.₂₅Ga₁.₇₅O₃": 14.2, "β-AlIn₀.₂₅Ga₀.₇₅O₃": 14.2}, "atoms_held": [1, 4, 7, 10, 13, 16, 19, 22, 25, 28, 31, 34, 37, 40, 43, 46, 49, 52, 55, 58, 61, 64, 67, 70, 73, 76, 79, 82, 85, 88, 91, 94, 97, 100, 103, 106, 109, 112, 115, 118], "structure_before_relaxing_A": {"symbols": ["O", "O", "O", "O", "O", "O", "O", "O", "O", "O", "O", "O", "O", "O", "O", "O", "O", "O", "O", "O", "O", "O", "O", "O", "O", "O", "O", "O", "O", "O", "O", "O", "O", "O", "O", "O", "Al", "Al", "Al", "Ga", "Ga", "Ga", "Ga", "Ga", "Ga", "Ga", "Ga", "Ga", "Ga", "Ga", "Ga", "Ga", "Ga", "Ga", "Ga", "Ga", "Ga", "Ga", "Ga", "Ga", "O", "O", "O", "O", "O", "O", "O", "O", "O", "O", "O", "O", "O", "O", "O", "O", "O", "O", "O", "O", "O", "O", "O", "O", "O", "O", "O", "O", "O", "O", "O", "O", "O", "O", "O", "O", "In", "In", "In", "Al", "Al", "Al", "Al", "Al", "Al", "Al", "Al", "Al", "Al", "Al", "Al", "Ga", "Ga", "Ga", "Ga", "Ga", "Ga", "Ga", "Ga", "Ga"], "cell": [[14.392992, 0.0, 0.0], [0.0, 2.958, 0.0], [5.879622, 0.0, 28.437387]], "positions": [[3.269318, 0.0, 0.995952], [6.634137, 0.0, 5.737383], [9.998956, 0.0, 10.478814], [10.395111, 1.479, 1.037921], [13.75993, 1.479, 5.779352], [2.731757, 1.479, 10.520783], [12.755559, 0.0, 1.067124], [1.727386, 0.0, 5.808555], [5.092205, 0.0, 10.549986], [5.532957, 1.479, 0.994476], [8.897776, 1.479, 5.735907], [12.262595, 1.479, 10.477338], [8.005667, 0.0, 1.274871], [11.370486, 0.0, 6.016302], [14.735305, 0.0, 10.757733], [0.857075, 1.479, 1.247592], [4.221894, 1.479, 5.989023], [7.586713, 1.479, 10.730454], [9.681701, 0.0, 3.533268], [13.04652, 0.0, 8.274699], [16.411339, 0.0, 13.01613], [2.547719, 1.479, 3.479618], [5.912538, 1.479, 8.221049], [9.277357, 1.479, 12.96248], [5.050258, 0.0, 3.645317], [8.415077, 0.0, 8.386748], [11.779896, 0.0, 13.128179], [12.185762, 1.479, 3.67963], [15.550581, 1.479, 8.421061], [4.522408, 1.479, 13.162492], [14.544417, 0.0, 3.726295], [3.516244, 0.0, 8.467726], [6.881063, 0.0, 13.209157], [7.391378, 1.479, 3.737747], [10.756197, 1.479, 8.479178], [14.121016, 1.479, 13.220609], [4.924055, 0.0, 0.001309], [8.288874, 0.0, 4.74274], [11.653693, 0.0, 9.484171], [12.128753, 1.479, 0.015967], [1.10058, 1.479, 4.757398], [4.465399, 1.479, 9.498829], [12.801198, 0.0, 4.745589], [16.166017, 0.0, 9.48702], [5.137844, 0.0, 14.228451], [5.658584, 1.479, 4.724321], [9.023403, 1.479, 9.465752], [12.388222, 1.479, 14.207183], [14.38464, 0.0, 1.878626], [3.356467, 0.0, 6.620057], [6.721286, 0.0, 11.361488], [7.128506, 1.479, 1.886057], [10.493325, 1.479, 6.627488], [13.858144, 1.479, 11.368919], [3.406448, 0.0, 2.849085], [6.771267, 0.0, 7.590516], [10.136086, 0.0, 12.331947], [10.53601, 1.479, 2.893549], [13.900829, 1.479, 7.63498], [2.872656, 1.479, 12.376411], [13.129447, 0.0, 15.295392], [16.522166, 0.0, 20.03309], [5.521893, 0.0, 24.770788], [6.178086, 1.479, 15.134488], [9.570805, 1.479, 19.872186], [12.963524, 1.479, 24.609884], [8.452592, 0.0, 15.237596], [11.845311, 0.0, 19.975294], [15.23803, 0.0, 24.712992], [15.687032, 1.479, 15.52544], [4.686759, 1.479, 20.263138], [8.079478, 1.479, 25.000836], [3.854098, 0.0, 15.395714], [7.246817, 0.0, 20.133412], [10.639536, 0.0, 24.87111], [10.811846, 1.479, 15.532541], [14.204565, 1.479, 20.270239], [17.597284, 1.479, 25.007937], [5.600294, 0.0, 17.566261], [8.993013, 0.0, 22.303959], [12.385732, 0.0, 27.041657], [12.576788, 1.479, 17.744531], [15.969507, 1.479, 22.482229], [19.362226, 1.479, 27.219927], [15.000924, 0.0, 18.079745], [18.393643, 0.0, 22.817443], [7.39337, 0.0, 27.555141], [8.038141, 1.479, 17.918684], [11.43086, 1.479, 22.656382], [14.823579, 1.479, 27.39408], [10.278617, 0.0, 17.895697], [13.671336, 0.0, 22.633395], [17.064055, 0.0, 27.371093], [17.305413, 1.479, 17.917216], [6.30514, 1.479, 22.654914], [9.697859, 1.479, 27.392612], [15.045408, 0.0, 14.233714], [4.045135, 0.0, 18.971412], [7.437854, 0.0, 23.70911], [7.822332, 1.479, 14.190499], [11.215051, 1.479, 18.928197], [14.60777, 1.479, 23.665895], [8.658091, 0.0, 18.901757], [12.05081, 0.0, 23.639455], [15.443529, 0.0, 28.377153], [15.612776, 1.479, 19.03084], [19.005495, 1.479, 23.768538], [2.1256, 1.479, 0.068849], [10.030885, 0.0, 16.084493], [13.423604, 0.0, 20.822191], [16.816323, 0.0, 25.559889], [17.406434, 1.479, 16.076312], [6.406161, 1.479, 20.81401], [9.79888, 1.479, 25.551708], [13.444129, 0.0, 17.133804], [16.836848, 0.0, 21.871502], [5.836575, 0.0, 26.6092], [6.490007, 1.479, 16.968116], [9.882726, 1.479, 21.705814], [13.275445, 1.479, 26.443512]]}, "structure_after_relaxing_A": {"symbols": ["O", "O", "O", "O", "O", "O", "O", "O", "O", "O", "O", "O", "O", "O", "O", "O", "O", "O", "O", "O", "O", "O", "O", "O", "O", "O", "O", "O", "O", "O", "O", "O", "O", "O", "O", "O", "Al", "Al", "Al", "Ga", "Ga", "Ga", "Ga", "Ga", "Ga", "Ga", "Ga", "Ga", "Ga", "Ga", "Ga", "Ga", "Ga", "Ga", "Ga", "Ga", "Ga", "Ga", "Ga", "Ga", "O", "O", "O", "O", "O", "O", "O", "O", "O", "O", "O", "O", "O", "O", "O", "O", "O", "O", "O", "O", "O", "O", "O", "O", "O", "O", "O", "O", "O", "O", "O", "O", "O", "O", "O", "O", "In", "In", "In", "Al", "Al", "Al", "Al", "Al", "Al", "Al", "Al", "Al", "Al", "Al", "Al", "Ga", "Ga", "Ga", "Ga", "Ga", "Ga", "Ga", "Ga", "Ga"], "cell": [[14.392992, 0.0, 0.0], [0.0, 2.958, 0.0], [5.879622, 0.0, 28.437387]], "positions": [[3.247163, -0.0, 0.972391], [6.634137, 0.0, 5.737383], [9.983769, 0.0, 10.480439], [10.336036, 1.479, 0.985323], [13.75993, 1.479, 5.779352], [2.750107, 1.479, 10.467798], [12.721283, -0.0, 1.048758], [1.727386, 0.0, 5.808555], [5.077095, 0.0, 10.574077], [5.566832, 1.479, 0.979342], [8.897776, 1.479, 5.735907], [12.234084, 1.479, 10.454658], [8.052141, -0.0, 1.21499], [11.370486, 0.0, 6.016302], [14.750988, 0.0, 10.768014], [0.896542, 1.479, 1.239078], [4.221894, 1.479, 5.989023], [7.569446, 1.479, 10.713453], [9.675285, -0.0, 3.511358], [13.04652, 0.0, 8.274699], [16.648483, -0.0, 12.913446], [2.551361, 1.479, 3.484938], [5.912538, 1.479, 8.221049], [9.2218, 1.479, 12.970688], [5.03563, -0.0, 3.638494], [8.415077, 0.0, 8.386748], [11.649017, 0.0, 13.211963], [12.163411, 1.479, 3.671999], [15.550581, 1.479, 8.421061], [4.6948, 1.479, 13.125834], [14.535766, -0.0, 3.70583], [3.516244, 0.0, 8.467726], [7.003885, 0.0, 13.216125], [7.391365, 1.479, 3.718834], [10.756197, 1.479, 8.479178], [13.921028, 1.479, 13.139372], [4.926013, 0.0, 0.009256], [8.288874, 0.0, 4.74274], [11.635199, -0.0, 9.463294], [12.066607, 1.479, -0.018289], [1.10058, 1.479, 4.757398], [4.47268, 1.479, 9.469755], [12.798063, -0.0, 4.722507], [16.166017, 0.0, 9.48702], [5.268171, -0.0, 14.20824], [5.650425, 1.479, 4.702103], [9.023403, 1.479, 9.465752], [12.224338, 1.479, 14.287572], [14.383404, -0.0, 1.832773], [3.356467, 0.0, 6.620057], [6.725125, 0.0, 11.379027], [7.182846, 1.479, 1.850192], [10.493325, 1.479, 6.627488], [13.829704, 1.479, 11.301616], [3.390294, -0.0, 2.829262], [6.771267, 0.0, 7.590516], [10.067612, 0.0, 12.332913], [10.525775, 1.479, 2.850414], [13.900829, 1.479, 7.63498], [3.090158, 1.479, 12.272482], [13.150726, 0.0, 15.319308], [16.522166, 0.0, 20.03309], [5.539173, 0.0, 24.771703], [6.244335, 1.479, 15.1896], [9.570805, 1.479, 19.872186], [12.950847, 1.479, 24.663612], [8.495713, 0.0, 15.250142], [11.845311, 0.0, 19.975294], [15.253452, -0.0, 24.690542], [15.631394, 1.479, 15.527312], [4.686759, 1.479, 20.263138], [8.115762, 1.479, 25.019187], [3.803303, 0.0, 15.463438], [7.246817, 0.0, 20.133412], [10.635071, -0.0, 24.866429], [10.783647, 1.479, 15.562005], [14.204565, 1.479, 20.270239], [17.609931, 1.479, 25.024925], [5.608697, 0.0, 17.593749], [8.993013, 0.0, 22.303959], [12.166114, 0.0, 27.15899], [12.575998, 1.479, 17.744172], [15.969507, 1.479, 22.482229], [19.419451, 1.479, 27.216455], [15.01113, 0.0, 18.088467], [18.393643, 0.0, 22.817443], [7.514598, -0.0, 27.490429], [8.062023, 1.479, 17.925281], [11.43086, 1.479, 22.656382], [14.666143, 1.479, 27.435358], [10.287828, 0.0, 17.917742], [13.671336, 0.0, 22.633395], [16.937379, -0.0, 27.366998], [17.290543, 1.479, 17.940117], [6.30514, 1.479, 22.654914], [9.876742, 1.479, 27.463507], [15.026273, -0.0, 14.206284], [4.045135, 0.0, 18.971412], [7.453722, 0.0, 23.726748], [7.890367, 1.479, 14.224558], [11.215051, 1.479, 18.928197], [14.610978, 1.479, 23.695515], [8.665658, 0.0, 18.924455], [12.05081, 0.0, 23.639455], [15.311789, 0.0, 28.408498], [15.618693, 1.479, 19.049955], [19.005495, 1.479, 23.768538], [2.287591, 1.479, -0.012009], [10.03334, 0.0, 16.129533], [13.423604, 0.0, 20.822191], [16.80658, -0.0, 25.549556], [17.333893, 1.479, 16.107266], [6.406161, 1.479, 20.81401], [9.836165, 1.479, 25.604828], [13.458412, 0.0, 17.154006], [16.836848, 0.0, 21.871502], [5.902653, 0.0, 26.610176], [6.498169, 1.479, 17.016268], [9.882726, 1.479, 21.705814], [13.073635, 1.479, 26.547986]]}}, "run_times": ["r²SCAN relaxation of a strained layer in the DFT code, 2 runs (20 atoms): 24 to 37 s each on 16 vCPUs (AMD EPYC).", "r²SCAN bands and permittivity of a strained layer in the DFT code, 2 runs (20 atoms): 74 to 80 s each on 16 vCPUs (AMD EPYC, Intel Xeon).", "r²SCAN, HSE06, dielectric-dependent hybrid and spin–orbit levels of a strained layer in the DFT code, 2 runs (20 atoms): 40 to 64 s each on 16 vCPUs (AMD EPYC, Intel Xeon).", "r²SCAN relaxation of the superlattice (120 atoms): 63 s on 16 vCPUs (AMD EPYC)."]}